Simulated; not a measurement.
{"case": "Si in place of Ga or In at the interface of In₀.₂₅Ga₀.₇₅As on GaAs(001)", "method": "The results below are calculated by density functional theory, and not measured. Each follows the name of its functional. The learned potential PET-MAD relaxed 110 starting structures. From its lowest and displacements of the best, r²SCAN in our DFT code (PAW, 500 eV, Gaussian smearing of 0.1 eV) relaxed 22 to 0.02 eV/Å on a shifted 3×3 k-mesh, and gave the listed sites' values on 7×7. The cell keeps the clean superlattice's size. HSE06, also in our DFT code, ran on the whole cell at r²SCAN's structures. Its value is its difference from r²SCAN on 2×2, added to r²SCAN's. Taking that on 2×2 with another shift instead moves the energies and shifts that are given by up to 0.02 eV. Band edges are the bulk crystal's in the same functional, placed in the cell by the potential at its atoms. For the lower density, only each region's lowest site, and any undistorted rival of a distorted one, were relaxed again by r²SCAN in a wider cell, with spin where they had it and values on 4×4. The meshes leave a change of under about 0.03 eV between the densities unresolved. A site has spin only where a moment is given. Nothing has spin–orbit coupling.", "check_against_measurements": "Eight partition energies, of B, P and As between Si or Ge and SiGe and of Be and Zn at junctions on GaAs and InP, were compared with values worked out from measured concentrations, after scaling to the measured alloy where that differed. r²SCAN had the preferred side right in all eight and missed them by 0.05 eV (root mean square), and HSE06 by 0.07 eV, against 0.12 eV for guessing no preference. Arsenic was tested only against Ge, and the values on Si are means over two ordered alloys, of which that with 25% Ge gave P no preference. No measurement tested the segregation energies to the interface itself, the shifts, the offsets, any interstitial, any other dopant or host, or any other sort of junction.", "numerical_checks": "In 13 cases at such junctions, r²SCAN single points in VASP came within 0.02 eV of our DFT code's for one segregation energy each and any shift, and a finer k-mesh moved those by up to 0.02 eV. A longer search found no lower site for that energy. In eight more, with Li, Na, Cu, Br, Tl, Pb, Sc and Cd, r²SCAN in VASP came within 0.03 eV.", "limits": "This is one ordered interface at 0 K, with one dopant atom in each cell. It has no steps, dislocations, vacancies, clusters or second phases, which can dominate a real sample, and nothing tests whether so much of the dopant would dissolve.", "interface": "Calculated figures here are r²SCAN's, unless another method is named. The cell is a coherent (001) superlattice of 28 Å of GaAs and 29 Å of In₀.₂₅Ga₀.₇₅As, in the zinc-blende structure, at r²SCAN's lattice constant of GaAs (a = 5.667 Å). The In₀.₂₅Ga₀.₇₅As is compressed by 2.0% in the plane. The In₀.₂₅Ga₀.₇₅As is an ordered stand-in for the random alloy, in which every As has one In and three Ga neighbours. Its cation planes are alternately half In and pure Ga, and the boundary is taken at the plane of Ga before the first with In. The atoms and the period were relaxed in r²SCAN from the ideal lattice's sites. No intermixed or stepped interface was tried, and there are no dislocations.", "definitions": "The segregation energy is that of the cell with Si on the lowest site found at the interface, less that with it on the lowest found in one side's interior, both in place of Ga or In. It is negative where the dopant prefers the interface, which reaches from about 3.5 Å under the boundary to 3.7 Å over it. The boundary is the height at which GaAs, below, meets In₀.₂₅Ga₀.₇₅As. The energies in sites count from that lowest site at the interface. Every cell is neutral and has one dopant, so in an interior too the dopants form a sheet. Its carriers can pass to the other side, 1 to 2 nm away, so that reference isn't a bulk crystal's at a set Fermi level. The shift is the rise that the dopant gives to the bands of In₀.₂₅Ga₀.₇₅As against those of GaAs, from the electrostatic potential at each side's deep atoms, followed along its slope to the boundary. Only one of the cell's two interfaces is doped. An offset is the edge of In₀.₂₅Ga₀.₇₅As less that of GaAs. Sites that replace different atoms are compared at the chemical potentials that the crystals GaAs and InGa₃As₄ set. It wasn't tried in place of As or as an interstitial, where it may lie lower.", "dopant_density_in_1e14_per_cm2": 1.56, "segregation_energy_eV": {"from the interior of GaAs": {"r2SCAN": -0.06, "HSE06": -0.07}, "from the interior of In₀.₂₅Ga₀.₇₅As": {"r2SCAN": 0.03, "HSE06": 0.02}}, "band_offset_shift_eV": {"r2SCAN": null, "HSE06": null}, "lowest_site_at_the_interface": {"relaxed_in": "r2SCAN", "place": "the third atomic layer of GaAs", "sort": "in place of Ga", "height_over_the_boundary_A": -2.9, "neighbours": "4 As at 2.40 to 2.41 Å", "replaces_atom": 69}, "partition_energy_eV": {"inside In₀.₂₅Ga₀.₇₅As less inside GaAs": {"r2SCAN": -0.09, "HSE06": -0.09}}, "band_offsets_eV": {"r2SCAN": {"clean": {"valence": 0.11, "conduction": -0.23}}, "HSE06": {"clean": {"valence": 0.12, "conduction": -0.24}}}, "at_a_lower_density_in_r2SCAN": {"dopant_density_in_1e14_per_cm2": 0.78, "segregation_energy_eV": {"from the interior of GaAs": -0.06, "from the interior of In₀.₂₅Ga₀.₇₅As": 0.05}, "band_offset_shift_eV": null, "neighbours_at_the_interface": "4 As at 2.39 to 2.40 Å"}, "sites": [{"relaxed_in": "r2SCAN", "place": "the interior of GaAs", "sort": "in place of Ga", "height_over_the_boundary_A": -14.2, "neighbours": "4 As at 2.44 Å", "replaces_atom": 37, "counts_as_the_interface": false, "energy_eV": {"r2SCAN": 0.06, "HSE06": 0.07}}, {"relaxed_in": "r2SCAN", "place": "the seventh atomic layer of GaAs", "sort": "in place of Ga", "height_over_the_boundary_A": -8.5, "neighbours": "4 As at 2.43 Å", "replaces_atom": 53, "counts_as_the_interface": false, "energy_eV": {"r2SCAN": 0.05}}, {"relaxed_in": "r2SCAN", "place": "the third atomic layer of GaAs", "sort": "in place of Ga", "height_over_the_boundary_A": -2.9, "neighbours": "4 As at 2.40 to 2.41 Å", "replaces_atom": 69, "counts_as_the_interface": true, "energy_eV": {"r2SCAN": 0.0, "HSE06": 0.0}, "band_offset_shift_eV": {"r2SCAN": null, "HSE06": null}}, {"relaxed_in": "r2SCAN", "place": "the third atomic layer of GaAs", "sort": "in place of Ga", "height_over_the_boundary_A": -2.8, "neighbours": "4 As at 2.44 to 2.45 Å", "replaces_atom": 71, "counts_as_the_interface": true, "energy_eV": {"r2SCAN": 0.07}, "band_offset_shift_eV": {"r2SCAN": null}}, {"relaxed_in": "r2SCAN", "place": "the first atomic layer of GaAs", "sort": "in place of Ga", "height_over_the_boundary_A": 0.0, "neighbours": "4 As at 2.43 to 2.44 Å", "replaces_atom": 77, "counts_as_the_interface": true, "energy_eV": {"r2SCAN": 0.02, "HSE06": 0.03}, "band_offset_shift_eV": {"r2SCAN": null, "HSE06": null}}, {"relaxed_in": "r2SCAN", "place": "the second atomic layer of In₀.₂₅Ga₀.₇₅As", "sort": "in place of Ga", "height_over_the_boundary_A": 2.9, "neighbours": "4 As at 2.42 to 2.43 Å", "replaces_atom": 87, "counts_as_the_interface": true, "energy_eV": {"r2SCAN": 0.02}, "band_offset_shift_eV": {"r2SCAN": null}}, {"relaxed_in": "r2SCAN", "place": "the interior of In₀.₂₅Ga₀.₇₅As", "sort": "in place of Ga", "height_over_the_boundary_A": 11.8, "neighbours": "4 As at 2.42 Å", "replaces_atom": 109, "counts_as_the_interface": false, "energy_eV": {"r2SCAN": -0.03, "HSE06": -0.02}}, {"relaxed_in": "r2SCAN", "place": "the interior of In₀.₂₅Ga₀.₇₅As", "sort": "in place of Ga", "height_over_the_boundary_A": 14.7, "neighbours": "4 As at 2.43 to 2.44 Å", "replaces_atom": 119, "counts_as_the_interface": false, "energy_eV": {"r2SCAN": 0.01}}], "change_in_an_electrons_potential_energy": {"about": "In r²SCAN, with the dopant on that lowest site: the median over the other atoms in slices of 4 Å, against the deep atoms of GaAs.", "height_over_the_boundary_A": [-26, -22, -18, -14, -10, -6, -2, 1, 6, 10, 14, 18, 22, 26, 29], "eV": [0.1, 0.08, 0.05, 0.0, -0.08, -0.22, -0.23, -0.15, 0.01, 0.08, 0.11, 0.13, 0.13, 0.13, 0.12]}, "why_null": ["For r²SCAN's shift, HSE06's shift, the lower density's shift and a shift in sites: the doped cell has a partly filled band or bent bands, so that the shift depends on where it's read."], "structures": {"about": "Cartesian positions in Å, both relaxed in r²SCAN. The doped one has the lowest site at the interface, and began from PET-MAD's relaxed structure. Atoms count from 1.", "cell": [[8.0147, 0.0, 0.0], [0.0, 8.0147, 0.0], [0.0, 0.0, 57.7388]], "boundary_z": 27.62, "clean": ["As 4.007 2.028 0.699", "As -0.001 6.035 0.699", "As 4.007 5.987 0.699", "As -0.001 1.980 0.699", "Ga -0.001 0.000 2.137", "Ga 4.007 4.008 2.137", "Ga 4.007 0.000 2.095", "Ga -0.001 4.007 2.095", "As 2.012 0.000 3.533", "As 6.020 4.007 3.533", "As 6.001 0.000 3.533", "As 1.994 4.007 3.533", "Ga 2.003 2.004 4.950", "Ga 6.010 6.011 4.950", "Ga 2.003 6.011 4.950", "Ga 6.011 2.004 4.950", "As 4.007 2.006 6.367", "As 0.000 6.014 6.367", "As 4.007 6.008 6.367", "As 0.000 2.001 6.367", "Ga 0.000 0.000 7.786", "Ga 4.007 4.007 7.786", "Ga 4.007 0.000 7.781", "Ga -0.001 4.007 7.781", "As 2.004 0.000 9.200", "As 6.011 4.007 9.201", "As 6.010 0.000 9.201", "As 2.002 4.007 9.201", "Ga 2.003 2.003 10.618", "Ga 6.010 6.011 10.617", "Ga 2.003 6.011 10.617", "Ga 6.011 2.004 10.618", "As 4.007 2.003 12.034", "As 0.000 6.011 12.034", "As 4.007 6.010 12.034", "As 0.000 2.003 12.034", "Ga 0.000 0.000 13.451", "Ga 4.007 4.007 13.451", "Ga 4.007 -0.001 13.451", "Ga 0.000 4.007 13.451", "As 2.003 -0.001 14.868", "As 6.010 4.007 14.868", "As 6.011 0.000 14.868", "As 2.004 4.007 14.868", "Ga 2.003 2.003 16.285", "Ga 6.011 6.011 16.285", "Ga 2.003 6.010 16.285", "Ga 6.011 2.003 16.285", "As 4.007 2.002 17.702", "As 0.000 6.009 17.702", "As 4.007 6.011 17.702", "As 0.000 2.004 17.702", "Ga 0.000 -0.001 19.116", "Ga 4.007 4.007 19.117", "Ga 4.007 -0.001 19.121", "Ga 0.000 4.006 19.121", "As 2.001 -0.001 20.536", "As 6.008 4.007 20.536", "As 6.013 -0.001 20.536", "As 2.006 4.006 20.536", "Ga 2.003 2.003 21.953", "Ga 6.011 6.010 21.953", "Ga 2.003 6.010 21.952", "Ga 6.010 2.003 21.953", "As 4.007 1.994 23.369", "As -0.001 6.001 23.369", "As 4.007 6.020 23.369", "As -0.001 2.012 23.369", "Ga -0.001 -0.001 24.765", "Ga 4.007 4.007 24.765", "Ga 4.006 0.000 24.808", "Ga -0.001 4.007 24.808", "As 1.979 0.000 26.203", "As 5.986 4.007 26.203", "As 6.034 -0.001 26.203", "As 2.027 4.007 26.203", "Ga 2.003 2.003 27.622", "Ga 6.010 6.011 27.622", "Ga 2.002 6.011 27.622", "Ga 6.010 2.003 27.622", "As 4.006 1.900 29.031", "As -0.001 5.907 29.031", "As 4.006 6.116 29.031", "As -0.001 2.108 29.031", "In -0.002 0.000 30.529", "In 4.005 4.008 30.529", "Ga 4.006 0.001 30.583", "Ga -0.002 4.008 30.583", "As 2.067 0.001 32.084", "As 6.074 4.008 32.084", "As 5.945 0.001 32.084", "As 1.937 4.008 32.084", "Ga 2.002 2.005 33.498", "Ga 6.009 6.012 33.498", "Ga 2.002 6.012 33.497", "Ga 6.009 2.004 33.498", "As 4.006 1.923 34.911", "As -0.002 5.930 34.911", "As 4.005 6.093 34.911", "As -0.002 2.086 34.911", "In -0.001 0.001 36.434", "In 4.006 4.009 36.435", "Ga 4.006 0.001 36.441", "Ga -0.002 4.008 36.442", "As 2.079 0.001 37.966", "As 6.086 4.008 37.966", "As 5.934 0.001 37.965", "As 1.926 4.008 37.966", "Ga 2.003 2.005 39.379", "Ga 6.010 6.012 39.380", "Ga 2.002 6.012 39.379", "Ga 6.010 2.004 39.379", "As 4.006 1.927 40.793", "As -0.001 5.934 40.793", "As 4.006 6.090 40.793", "As -0.001 2.083 40.793", "In 0.000 0.001 42.320", "In 4.008 4.008 42.320", "Ga 4.007 0.001 42.320", "Ga 0.000 4.008 42.320", "As 2.081 0.001 43.848", "As 6.089 4.008 43.848", "As 5.933 0.001 43.847", "As 1.925 4.008 43.847", "Ga 2.003 2.005 45.261", "Ga 6.011 6.012 45.262", "Ga 2.003 6.012 45.261", "Ga 6.010 2.004 45.261", "As 4.007 1.928 46.675", "As 0.000 5.936 46.675", "As 4.007 6.088 46.675", "As 0.000 2.080 46.675", "In 0.000 0.001 48.206", "In 4.008 4.008 48.207", "Ga 4.007 0.001 48.199", "Ga 0.000 4.008 48.199", "As 2.085 0.001 49.730", "As 6.093 4.008 49.730", "As 5.930 0.000 49.729", "As 1.923 4.008 49.730", "Ga 2.004 2.004 51.143", "Ga 6.011 6.012 51.143", "Ga 2.004 6.011 51.143", "Ga 6.011 2.004 51.143", "As 4.007 1.939 52.557", "As 0.000 5.947 52.557", "As 4.007 6.076 52.557", "As 0.000 2.068 52.557", "In 0.000 0.000 54.111", "In 4.007 4.007 54.112", "Ga 4.007 0.000 54.058", "Ga 0.000 4.007 54.058", "As 2.108 0.000 55.610", "As 6.115 4.007 55.610", "As 5.906 0.000 55.609", "As 1.899 4.008 55.610", "Ga 2.003 2.004 57.019", "Ga 6.011 6.011 57.019", "Ga 2.003 6.011 57.019", "Ga 6.010 2.004 57.019"], "doped": ["As 4.004 2.036 0.693", "As -0.004 6.043 0.692", "As 4.004 5.995 0.693", "As -0.004 1.988 0.692", "Ga -0.004 0.008 2.130", "Ga 4.003 4.015 2.131", "Ga 4.003 0.008 2.087", "Ga -0.004 4.015 2.087", "As 2.009 0.008 3.526", "As 6.017 4.015 3.526", "As 5.998 0.008 3.526", "As 1.990 4.015 3.526", "Ga 2.000 2.011 4.942", "Ga 6.007 6.019 4.942", "Ga 2.000 6.019 4.942", "Ga 6.007 2.011 4.942", "As 4.003 2.014 6.359", "As -0.004 6.022 6.359", "As 4.003 6.016 6.359", "As -0.004 2.009 6.359", "Ga -0.004 0.008 7.778", "Ga 4.003 4.015 7.776", "Ga 4.003 0.008 7.773", "Ga -0.004 4.015 7.772", "As 2.001 0.008 9.193", "As 6.008 4.015 9.191", "As 6.006 0.008 9.193", "As 1.999 4.015 9.191", "Ga 2.000 2.012 10.608", "Ga 6.007 6.018 10.608", "Ga 2.000 6.018 10.608", "Ga 6.007 2.012 10.608", "As 4.003 2.012 12.026", "As -0.004 6.019 12.025", "As 4.003 6.018 12.026", "As -0.004 2.011 12.025", "Ga -0.004 0.007 13.440", "Ga 4.003 4.015 13.442", "Ga 4.003 0.008 13.440", "Ga -0.004 4.015 13.441", "As 2.000 0.008 14.859", "As 6.007 4.015 14.861", "As 6.007 0.008 14.859", "As 2.000 4.015 14.861", "Ga 2.003 2.012 16.274", "Ga 6.004 6.019 16.274", "Ga 2.003 6.019 16.274", "Ga 6.004 2.012 16.274", "As 4.004 2.017 17.698", "As -0.004 6.016 17.692", "As 4.004 6.014 17.699", "As -0.004 2.015 17.692", "Ga -0.004 0.008 19.097", "Ga 4.004 4.015 19.127", "Ga 4.004 0.008 19.100", "Ga -0.004 4.015 19.108", "As 1.997 0.008 20.521", "As 6.022 4.015 20.549", "As 6.010 0.008 20.521", "As 1.985 4.015 20.548", "Ga 2.003 1.997 21.942", "Ga 6.004 6.034 21.942", "Ga 2.004 6.033 21.942", "Ga 6.003 1.997 21.943", "As 4.003 2.009 23.355", "As -0.004 6.037 23.397", "As 4.003 6.022 23.354", "As -0.004 1.994 23.398", "Si -0.005 0.008 24.761", "Ga 4.003 4.015 24.758", "Ga 4.003 0.008 24.759", "Ga -0.004 4.016 24.835", "As 1.938 0.008 26.169", "As 5.979 4.016 26.199", "As 6.068 0.008 26.170", "As 2.027 4.015 26.199", "Ga 1.979 2.022 27.620", "Ga 6.026 6.009 27.620", "Ga 1.979 6.009 27.619", "Ga 6.026 2.022 27.620", "As 4.003 1.886 29.001", "As -0.004 5.914 29.035", "As 4.002 6.144 29.001", "As -0.005 2.117 29.035", "In -0.005 0.008 30.538", "In 4.003 4.015 30.493", "Ga 4.002 0.008 30.587", "Ga -0.004 4.016 30.596", "As 2.066 0.008 32.082", "As 6.057 4.016 32.071", "As 5.939 0.008 32.083", "As 1.948 4.016 32.072", "Ga 2.001 2.015 33.496", "Ga 6.004 6.016 33.496", "Ga 2.001 6.016 33.496", "Ga 6.004 2.016 33.496", "As 4.003 1.931 34.907", "As -0.005 5.935 34.906", "As 4.003 6.100 34.907", "As -0.005 2.097 34.905", "In -0.005 0.008 36.429", "In 4.003 4.015 36.433", "Ga 4.003 0.008 36.441", "Ga -0.005 4.016 36.442", "As 2.073 0.009 37.961", "As 6.082 4.016 37.963", "As 5.932 0.008 37.961", "As 1.923 4.016 37.963", "Ga 1.999 2.012 39.377", "Ga 6.007 6.020 39.377", "Ga 1.999 6.020 39.377", "Ga 6.007 2.011 39.377", "As 4.003 1.934 40.790", "As -0.005 5.942 40.790", "As 4.003 6.098 40.790", "As -0.004 2.090 40.790", "In -0.004 0.008 42.317", "In 4.003 4.016 42.317", "Ga 4.003 0.008 42.318", "Ga -0.004 4.016 42.318", "As 2.077 0.009 43.845", "As 6.084 4.016 43.844", "As 5.929 0.009 43.845", "As 1.922 4.016 43.844", "Ga 2.000 2.012 45.258", "Ga 6.007 6.020 45.258", "Ga 2.000 6.020 45.258", "Ga 6.007 2.012 45.258", "As 4.003 1.936 46.671", "As -0.004 5.944 46.671", "As 4.003 6.095 46.671", "As -0.004 2.088 46.671", "In -0.004 0.009 48.202", "In 4.003 4.016 48.202", "Ga 4.003 0.009 48.195", "Ga -0.004 4.016 48.195", "As 2.081 0.008 49.725", "As 6.088 4.016 49.725", "As 5.926 0.008 49.725", "As 1.918 4.016 49.725", "Ga 2.000 2.012 51.138", "Ga 6.007 6.020 51.138", "Ga 2.000 6.020 51.138", "Ga 6.007 2.012 51.138", "As 4.003 1.948 52.552", "As -0.004 5.955 52.552", "As 4.003 6.083 52.552", "As -0.004 2.076 52.552", "In -0.004 0.008 54.107", "In 4.003 4.016 54.106", "Ga 4.003 0.008 54.052", "Ga -0.004 4.016 54.052", "As 2.105 0.008 55.604", "As 6.112 4.015 55.604", "As 5.902 0.008 55.604", "As 1.895 4.015 55.604", "Ga 2.000 2.012 57.012", "Ga 6.007 6.019 57.012", "Ga 2.000 6.019 57.012", "Ga 6.007 2.012 57.012"]}, "run_times": ["r²SCAN relaxation in our DFT code, 23 runs (160 atoms): 259 to 1,068 s each on 16 vCPUs (AMD EPYC).", "search of the dopant's sites with the learned potential PET-MAD (160 atoms): 291 s on 16 vCPUs (AMD EPYC).", "r²SCAN single point in our DFT code, 12 runs (2 to 160 atoms): 5 to 139 s each on 16 vCPUs (AMD EPYC).", "r²SCAN single point in our DFT code, 17 runs (160 atoms): 269 to 576 s each on 32 vCPUs (AMD EPYC).", "HSE06 single point in our DFT code, 10 runs (160 atoms): 181 to 253 s each on 32 vCPUs (AMD EPYC).", "r²SCAN relaxation in our DFT code, 4 runs (320 atoms): 176 to 423 s each on 32 vCPUs (AMD EPYC).", "r²SCAN single point in our DFT code, 4 runs (320 atoms): 582 to 973 s each on 60 vCPUs (Intel Xeon).", "r²SCAN band edges of a bulk crystal in our DFT code, 4 runs (2 to 8 atoms): 2 to 16 s each on 16 vCPUs (AMD EPYC).", "HSE06 band edges of a bulk crystal in our DFT code, 2 runs (2 to 8 atoms): 8 to 35 s each on 16 vCPUs (AMD EPYC)."]}